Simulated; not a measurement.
{"material": "amorphous Ti₆₅Bi₂₀Pb₁₅ oxide", "nominal_atomic_percent": {"Bi": 7.27, "O": 63.64, "Pb": 5.45, "Ti": 23.64}, "how_its_cells_were_made": "The learned potential PET-MAD-S 1.6 cooled 6 melts of about 101 atoms (starting temperature 2900 to 3600 K) at 63 to 80 K/ps, with its pressure corrected to DFT's, to 45% of their starting temperature, and then to 300 K in a few ps. VASP, in r²SCAN+rVV10 without spin, then relaxed each glass's atoms and volume at 0 K. Springs kept the hot anions from pairing. So fast a quench leaves more disorder than a real glass has, and the composition may really crystallise or unmix.", "cell": "Number 6 of 6. One cell's values scatter about the glass's.", "atoms_in_the_cell": {"Bi": 8, "O": 65, "Pb": 5, "Ti": 24}, "structure": {"method": "A learned potential's quench, last relaxed in r²SCAN+rVV10 by our DFT code.", "cubic_cell_side_angstrom": 11.12, "positions_angstrom": {"Bi": [[3.55, 0.71, 1.1], [6.66, 2.01, 10.49], [0.85, 4.83, 9.29], [10.88, 4.05, 5.83], [6.89, 4.12, 6.24], [10.24, 9.91, 8.26], [8.2, 9.95, 0.95], [6.42, 1.84, 3.27]], "O": [[8.64, 7.14, 1.11], [6.87, 8.89, 10.72], [8.45, 0.4, 8.45], [7.05, 8.85, 3.02], [2.51, 2.13, 2.4], [8.38, 2.59, 4.03], [7.7, 2.55, 7.44], [10.76, 6.09, 2.7], [6.29, 10.07, 7.99], [2.97, 0.8, 9.34], [0.85, 10.82, 4.92], [1.24, 6.68, 4.96], [5.37, 1.28, 7.84], [9.07, 2.63, 9.94], [5.18, 2.36, 1.01], [1.88, 7.14, 8.7], [5.85, 7.09, 8.7], [7.47, 3.87, 0.79], [3.14, 0.83, 4.79], [3.9, 9.2, 9.09], [10.09, 1.97, 6.16], [3.73, 6.86, 10.57], [10.7, 7.21, 7.24], [7.84, 1.04, 0.86], [4.35, 8.56, 1.85], [3.38, 9.07, 4.28], [8.12, 5.5, 7.37], [2.76, 6.87, 2.64], [8.81, 10.82, 3.52], [8.53, 8.21, 8.36], [1.23, 2.96, 10.21], [1.21, 2.93, 4.62], [7.65, 8.12, 5.82], [5.92, 3.92, 3.12], [2.22, 9.1, 0.53], [8.17, 0.07, 5.82], [1.06, 9.64, 9.4], [2.04, 10.71, 2.6], [3.14, 4.79, 8.7], [3.68, 10.77, 6.86], [9.5, 6.27, 5.12], [5.93, 6.2, 1.35], [3.42, 4.83, 4.69], [5.36, 0.19, 10.41], [3.81, 4.86, 1.38], [0.86, 0.43, 0.19], [3.33, 6.71, 6.4], [1.41, 5.0, 6.94], [10.23, 5.07, 11.09], [3.23, 2.81, 6.7], [10.41, 9.88, 1.66], [1.66, 8.96, 6.6], [5.79, 1.94, 5.38], [5.12, 7.18, 4.2], [10.99, 0.96, 8.55], [0.22, 7.74, 0.05], [0.78, 8.57, 3.2], [4.97, 11.0, 2.57], [9.74, 9.94, 10.33], [5.54, 4.57, 10.27], [10.8, 1.08, 3.36], [5.99, 10.06, 4.93], [9.8, 8.84, 4.45], [10.52, 3.76, 7.99], [5.18, 4.82, 7.3]], "Pb": [[5.2, 8.31, 6.5], [7.34, 6.5, 3.15], [9.58, 2.78, 1.02], [7.89, 5.61, 10.42], [1.95, 4.37, 2.66]], "Ti": [[4.17, 6.74, 1.23], [5.23, 9.36, 3.33], [10.33, 6.58, 0.97], [3.3, 4.63, 6.73], [9.36, 1.26, 4.65], [7.12, 0.62, 7.28], [1.25, 1.23, 9.76], [8.89, 7.0, 6.78], [1.41, 7.2, 6.91], [4.48, 10.99, 8.87], [5.57, 4.21, 1.37], [4.68, 5.63, 9.19], [10.83, 7.19, 4.15], [2.49, 10.18, 5.52], [3.4, 6.62, 4.48], [10.76, 10.16, 3.44], [6.86, 8.59, 9.02], [0.3, 9.71, 0.08], [9.51, 2.2, 8.29], [2.52, 8.39, 9.84], [1.57, 1.36, 3.82], [7.82, 9.6, 4.68], [2.41, 8.94, 2.42], [4.22, 1.41, 6.22]]}}, "density": {"method": "The volume that VASP's r²SCAN+rVV10 gave after the learned potential's quench.", "known_error": "It was 4% from the measured density (root mean square) in 45 oxide glasses and dense films.", "g_per_cm3": 5.91}, "thermal_conductivity": {"method": "Calculated by the harmonic theory of Allen and Feldman, in r²SCAN+rVV10 without spin, by our plane-wave PAW DFT code. That relaxed the cell's atoms again at its volume, to 0.003 eV/Å, and found its force constants by perturbation theory, at 500 eV and Γ. They were interpolated to 4×4×4 wavevectors, with the long-ranged forces of the Born charges. A mode's diffusivity sums its couplings to the others by the heat flux, and we gave that sum's delta function a Gaussian's standard deviation of 1 meV, which is four spacings of the lower half of the modes. The modes have Bose–Einstein statistics, and the structure is frozen at every temperature. Anharmonicity, the long free paths of sound waves, any electrons' heat and a film's interfaces are left out.", "known_error": "It usually reads low, and it failed its check on films. For about 55 bulk oxide glasses at room temperature, it gave a median 0.8 of the measured value, and 0.65 to 1.1 for eight in ten. About a quarter of those were measured as diffusivities, which we multiplied by our own heat capacities. For 19 oxide and nitride films the median was 0.8 too, but that range was 0.5 to 1.6, and it predicted the changes between one laboratory's films no better than assuming none. In–Zn and In–Ga–Zn oxides read 0.45 to 0.75, and no oxide of Hf or Zr could be checked. Other temperatures are nearly unchecked, and the cold values can be much lower still, as Si₃N₄'s was at 100 K.", "at_300_k_w_per_m_k": 0.77, "along_x_y_and_z_at_300_k_w_per_m_k": [0.855, 0.728, 0.728], "by_temperature_w_per_m_k": {"100 K": 0.356, "150 K": 0.512, "200 K": 0.627, "250 K": 0.711, "300 K": 0.77, "400 K": 0.845, "500 K": 0.887, "600 K": 0.912}}, "dielectric_response": {"method": "Perturbation theory in r²SCAN+rVV10 by our DFT code, on a shifted 2×2×2 mesh, with the ions' part from the harmonic modes at Γ. One soft mode can dominate that part in a cell.", "known_error": "These weren't themselves checked against measurements. In 356 oxide cells both constants were a median 2% above those of a method in VASP, whose static constant erred by about 25% against measured oxides. That one was 1.6 to 1.8 times too high for five of nine films with much La or Zr, and only 0.4 to 0.6 of the four highest measured constants, those of Nb₂O₅, SrTa₂O₆, LaLuO₃ and a bismuth borate.", "electronic_dielectric_constant": 5.37, "static_dielectric_constant": 30.8, "mean_born_charges_e": {"Bi": 4.53, "O": -2.69, "Pb": 3.37, "Ti": 5.06}}, "run_times": ["r²SCAN+rVV10 relaxation, perturbation theory with a field and Allen–Feldman sums in our DFT code (102 atoms): 661 s on 16 vCPUs (AMD EPYC)."]}